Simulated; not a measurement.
{"formula": "Ba5Er2Al2ZrO13", "space_group": "P6_3/mmc", "property": "dielectric response", "method": {"name": "r²SCAN perturbation theory, at 0 K", "program": "our DFT code", "known_error": "In our tests against measurements, in r²SCAN, electronic permittivities under 5, in transition metals' compounds, were typically 10% off (4 crystals); in oxides with 4f in the core, three electronic ones were within 7%."}, "notes": ["The indices and the reflectance, at normal incidence, hold well below the gap and above the vibrations, and the polarisability is by Clausius and Mossotti's relation. A single permittivity is a mean over directions, and the single index and the reflectance follow from the mean electronic permittivity. The principal indices are listed lowest first, and the birefringence is their spread.", "Tensors have x along a and y in the plane of a and b, and a Born tensor is that of the atom at its site's listed position, with a row for each direction of the field. An element's sites are numbered in the structure's order.", "The listed frequencies are harmonic, at Γ and transverse, with each degenerate set given once, and a negative one is imaginary. Stability away from Γ wasn't calculated.", "The remaining notes are on the crystal's structure and ground state.", "Er is calculated as trivalent, with its 4f electrons held in the core, so their moment and levels are left out. Its PAW file is pslibrary's, regenerated with an added f projector that was set by agreement with VASP.", "The gap in r²SCAN is usually too narrow, but the 4f levels that are left out, above all Pr's and Tb's, can really lie inside a wide gap, and make the real one narrower still."], "structure": {"cell": {"a": 5.951, "c": 24.916}, "sites": [["Ba", "2c", "1/3", "2/3", 0.25], ["Ba", "4e", 0, 0, 0.1374], ["Ba", "4f", "1/3", "2/3", 0.5417], ["Er", "4f", "1/3", "2/3", 0.1037], ["Al", "4f", "1/3", "2/3", 0.6808], ["Zr", "2a", 0, 0, 0], ["O", "2d", "1/3", "2/3", 0.75], ["O", "12k", 0.1627, 0.3254, 0.0503], ["O", "12k", 0.4949, 0.9898, 0.658]], "relaxed_in": "r²SCAN", "starting_structure": "a measured one from the Crystallography Open Database"}, "values": {"static_permittivity": null, "electronic_permittivity": 3.6, "ionic_permittivity": null, "refractive_index": 1.9, "principal_refractive_indices": [1.897, 1.899, 1.899], "birefringence": 0.002, "reflectance_below_the_gap": 0.096, "electronic_polarisability_Å3_per_formula_unit": 42.4, "static_permittivity_tensor": null, "electronic_permittivity_tensor": [[3.61, 0, 0], [0, 3.61, 0], [0, 0, 3.6]], "born_charges_e": [{"site": "Ba1", "mean": 2.82, "tensor": [[2.12, 0, 0], [0, 2.12, 0], [0, 0, 4.21]]}, {"site": "Ba2", "mean": 2.56, "tensor": [[2.72, 0, 0], [0, 2.72, 0], [0, 0, 2.23]]}, {"site": "Ba3", "mean": 2.61, "tensor": [[2.84, 0, 0], [0, 2.84, 0], [0, 0, 2.14]]}, {"site": "Er", "mean": 3.92, "tensor": [[3.97, 0, 0], [0, 3.97, 0], [0, 0, 3.81]]}, {"site": "Al", "mean": 2.56, "tensor": [[2.41, 0, 0], [0, 2.41, 0], [0, 0, 2.86]]}, {"site": "Zr", "mean": 4.95, "tensor": [[5.13, 0, 0], [0, 5.13, 0], [0, 0, 4.61]]}, {"site": "O1", "mean": -2.1, "tensor": [[-1.49, 0, 0], [0, -1.49, 0], [0, 0, -3.33]]}, {"site": "O2", "mean": -2.54, "tensor": [[-1.95, 0, 0], [0, -3.33, -0.79], [0, -0.68, -2.36]]}, {"site": "O3", "mean": -2.28, "tensor": [[-1.91, 0, 0], [0, -2.7, 0.4], [0, 0.33, -2.24]]}], "infrared_active_frequencies_cm-1": [-102, 68, 74, 81, 93, 94, 120, 145, 189, 205, 238, 251, 265, 305, 350, 425, 439, 514, 625, 745, 781, 998], "permittivity_that_each_adds": null, "other_optical_frequencies_cm-1": [-110, -90, -89, -64, -62, 0, 21, 51, 53, 62, 66, 66, 67, 69, 77, 81, 89, 91, 91, 92, 96, 104, 113, 113, 115, 115, 128, 128, 129, 135, 152, 153, 182, 187, 188, 234, 253, 257, 261, 270, 282, 298, 337, 338, 360, 364, 401, 408, 417, 417, 420, 439, 439, 514, 542, 542, 562, 563, 690, 740, 744, 745, 745, 745, 788, 811, 812, 1017], "highest_polar_longitudinal_frequency_cm-1": 1017}, "ground_state": {"method": "r²SCAN", "program": "our DFT code", "energy_above_hull_meV_per_atom": 10, "magnetic_order_without_4f_moments": "none"}, "notes_on_the_results": {"notes": ["The static permittivity is too unsure to count as a result. A vibration at Γ is imaginary, at 110i cm⁻¹, so in r²SCAN the crystal would distort, unless zero-point motion or heat holds it. The ions' response holds only at a minimum. Moving the atoms along the vibration at 110i cm⁻¹ would lower the space group to Cmcm, or further, depending on how its components are combined. From the electrons and the real vibrations alone, the static permittivity would be 28.9 in the plane of a and b and 23.9 along c, with a mean of 27.2.", "The lowest optical vibration's kinetic energy is 93% O, and the highest one's 78% O and 22% Al.", "By site, the lowest vibration's kinetic energy is 51% O3 and 32% O1.", "The structure's symmetry forbids piezoelectricity."]}, "run_times": {"this_property": ["Our DFT code, r²SCAN DFPT Γ-point phonons, permittivity and Born charges with their ground state (46 atoms, 50 k-points, 72-point k-mesh for the field's response in a reduced basis): 36 min on 32 vCPUs (Intel Xeon)."]}}